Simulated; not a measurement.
{"formula": "Mg4NbRh5", "space_group": "P4/mmm", "property": "relaxed structure and formation energy", "method": {"name": "r²SCAN", "program": "dft", "known_error": "On alloys and other crystals with few anions or none in our tests, it missed measured formation enthalpies by 0.05 eV per atom and volumes by 1.5% on average. Its competing phases and elements may have used any of our builds. Put on one zero, their energies agreed within 0.13 meV per atom in nine of ten, but about one magnetic run in fifty ended in another state."}, "notes": ["A learned potential took the relaxation's first steps, and DFT finished it. No distortion of lower symmetry was looked for, except any that an order of spins or orbitals brings, so the crystal may be unstable against one.", "The hull is built from a list of measured and predicted phases of these elements, in the same method. Most of those were relaxed by a learned potential and then loosely by DFT, which in a few left the potential's cell as it was.", "In our tests the cohesive energies of 22 transition metals missed by 0.4 eV per atom on average, and a compound carries its elements' errors in proportion.", "The states at the Fermi level are averaged over about 0.1 eV.", "A label such as Mg1 counts that element's sites, in the structure's order.", "The formation energy is relative to hcp Mg, bcc Nb and fcc Rh.", "Our list of phases has no other structure of this formula, so none was compared."], "values": {"formation_energy_eV_per_atom": -0.52, "energy_above_hull_meV_per_atom": 79, "cohesive_energy_eV_per_atom": 4.57, "band_gap_eV": 0.0, "states_at_fermi_level_per_eV_per_atom": 0.44, "unenhanced_sommerfeld_coefficient_mJ_per_K2_per_mol_of_atoms": 1.03, "density_g_per_cm3": 7.73, "volume_Å3_per_atom": 15.13, "magnetic_order": "none", "dimensions_of_bonding": 3, "is_polar": false, "nearest_neighbours_Å": {"Mg–Rh": 2.64, "Nb–Rh": 2.67}, "neighbours": {"Mg1": "8 Rh (4 at 2.64 and 4 at 2.80 Å), 5 Mg (1 at 2.97 and 4 at 3.14 Å) and 1 Nb at 3.19 Å", "Mg2": "8 Rh (4 at 2.69 and 4 at 2.71 Å) and 6 Mg (1 at 2.97, 1 at 3.02 and 4 at 3.14 Å)", "Nb": "8 Rh at 2.67 Å, 4 Nb at 3.14 Å and 2 Mg at 3.19 Å", "Rh1": "8 Mg at 2.69 Å and 6 Rh (2 at 3.06 and 4 at 3.14 Å)", "Rh2": "4 Nb at 2.67 Å, 4 Mg at 2.80 Å and 6 Rh (1 at 2.96 and 5 at 3.14 Å)", "Rh3": "8 Mg (4 at 2.64 and 4 at 2.71 Å) and 6 Rh (1 at 3.06 and 5 at 3.14 Å)"}, "lowest_mixture_of_other_formulas": [{"formula": "Mg5NbRh6", "space_group": "Cmmm", "share_of_atoms": 0.6, "formation_energy_eV_per_atom": -0.588, "structure_is_from": "Alexandria"}, {"formula": "Mg3NbRh4", "space_group": "I4/mmm", "share_of_atoms": 0.4, "formation_energy_eV_per_atom": -0.617, "structure_is_by_analogy": true}], "energy_above_that_mixture_meV_per_atom": 79}, "structure": {"cell": {"a": 3.14, "c": 15.351}, "sites": [["Mg", "2g", 0, 0, 0.2079], ["Mg", "2g", 0, 0, 0.4016], ["Nb", "1a", 0, 0, 0], ["Rh", "1d", 0.5, 0.5, 0.5], ["Rh", "2h", 0.5, 0.5, 0.0965], ["Rh", "2h", 0.5, 0.5, 0.3009]], "relaxed_in": "r²SCAN", "before_relaxation": {"source": "a calculated one from the Open Quantum Materials Database", "space_group": "P4/mmm", "cell": {"a": 3.161, "c": 15.437}, "sites": [["Mg", "2g", 0, 0, 0.2074], ["Mg", "2g", 0, 0, 0.4013], ["Nb", "1a", 0, 0, 0], ["Rh", "1d", 0.5, 0.5, 0.5], ["Rh", "2h", 0.5, 0.5, 0.0973], ["Rh", "2h", 0.5, 0.5, 0.3003]]}}, "notes_on_the_results": {"notes": ["No lower state came from starting with parallel or opposed spins."]}, "run_times": {"relaxation_and_ground_state": ["The learned potential PET-MAD, first guess at the structure, which DFT may not use (10 atoms): 12 s on 4 vCPUs (AMD EPYC).", "r²SCAN single point, 6 runs (10 atoms): from 8 s (256 k-points, light settings) to 17 s (256 k-points, spin-polarised, light settings) on 4 vCPUs (AMD EPYC), summing to 87 s.", "r²SCAN single point, 4 runs (20 atoms, 128 k-points, spin-polarised, light settings): 10 to 14 s each on 16 vCPUs (AMD EPYC), summing to 49 s.", "r²SCAN relaxation (10 atoms, 288 k-points, 5 steps): 9 s on 16 vCPUs (AMD EPYC).", "r²SCAN single point with band energies (10 atoms, 324 k-points, bands at 162 k-points): 11 s on 16 vCPUs (AMD EPYC).", "Together these used 25 vCPU-minutes."]}}